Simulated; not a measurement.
{"series": "Guests making the same hops into vacancies of amorphous WSi₂, in which only the guest changes", "guest": "Ru", "host": "amorphous WSi₂", "what": "One Ru atom on a site of W, hopping into a vacancy of that site's element beside it. A real glass needn't diffuse by vacancies, which can close up, above all when it's warm.", "method": "Plane-wave PAW DFT in our DFT code, in neutral cells at the host's own lattice, with a Gaussian smearing of 0.1 eV and no vibrational terms. r²SCAN relaxed the atoms to about 0.025 eV/Å, and ran climbing-image elastic bands to 0.06, at the one k-point (¼, ¼, ¼) and without the program's default test that a top has only one unstable direction. Its energies are single points with a search for lower electronic states, on a shifted 2×2×2 mesh, with a smooth cutoff centred on 510 eV, and are extrapolated to no smearing. PBEsol and RPBE have the same structures, scaled to the host's volume in that functional, with no relaxation or search of their own, so a very low barrier can come out negative. They start from r²SCAN's state, or for a foreign guest from V to Ni afresh, with a moment on it.", "search": "The learned potential PET-MAD-S 1.6 tried 24 random vacancies, each with up to three of its nearest like atoms. 23 stayed open at both ends of a hop with a barrier, and each took its easiest such hop. r²SCAN ran 12 of them for the host's own atom, and these are among those that it confirmed. So they aren't a fair sample of all its sites, and probably favour that atom over a guest. A guest starts from that atom's band. The potential also relaxed three bowed paths for it, and r²SCAN ran the lowest that went another way, if that was about as low. Other neighbours' hops, and the vacancy's way back round the guest, weren't tried.", "definitions": "The substitution energy is that of exchanging a host atom for the guest, with both elements as reservoirs. It and the binding count from any lower state to which the host relaxed once its atom was put back (host_settled_by_eV). A vacancy's formation energy is against its own element too. The binding is positive where the guest makes the vacancy cheaper to form. The barrier is the path's top over its start. The activation over the host's own atom is the guest's barrier, less that atom's on the same hop and less the binding. An element's reference is its crystal, relaxed in each functional: hexagonal close-packed Ru; body-centred cubic W. A rate is (kT/h) exp(−barrier/kT), with that prefactor assumed, for a guest that is already at the start. It ignores the hop back, and so is no rate of diffusion. Neighbours lie within 0.45 Å of the sum of the two covalent radii. Charges and volumes are Bader's, and are null where the program warned of unstable basins at or beside the guest, and for Be, whose charges proved erratic. Moments are Hirshfeld's, and in a host that is otherwise no magnet a small one on the cell alone may be an artefact. atoms_near lists those within 3.6 Å of the guest, by their x, y and z from it in Å. band is at the one k-point, and gives each image's distance of the guest from its start in Å, and its energy in eV. Of the other bands, an unfinished one was usually stopped as too high, so its top is no saddle, and one to no well ends under 0.05 eV below its top. band's_warnings are the program's own codes. estimated_change_at_a_relaxed_volume_eV comes from the pressures and the bulk modulus, and isn't included in any value.", "lab_check": "This sort of host hasn't been checked. In metallic glasses, changes between guests in the main method's mean activation over the host's own atom missed those in measured activation energies of diffusion by 105% of their size.", "known_errors": "Sites differ, and one guest's barriers in one host scatter by a median 60% of their mean. A missed path leaves a barrier too high. Twice as many bowed paths from another seed moved 48 barriers by a mean of 0.000 eV (0.0% of their mean size). Going from the one k-point to the mesh moved 1309 barriers of voids and vacancies by a mean of 0.05 eV (5% of their mean size), and a 3×3×3 mesh then moved 16 voids' barriers by a mean of 0.02 eV (1% of their mean size). VASP's r²SCAN, on the same structures, differed from 23 barriers by a mean of 0.005 eV (0.5% of their mean size). The test of a top's order left 13 voids' barriers unchanged, 12 of them in metallic glasses. Three more, in trial cells of nitrides, gave no comparison, as the repeat found a lower start. No larger cell was tried.", "the_host": {"cells": "3 periodic cells with no surface, chosen from four or five for a low energy and no strong Bragg peak, though so small a cell can be partly ordered or demixed. Learned potentials quenched them from the melt (NEP89, under 1 GPa, at about 2 and 10 K/ps). The learned PET-MAD-S 1.6 annealed each briefly and kept whichever of 580 or more local disturbances, swaps of unlike atoms among them, lowered it, and r²SCAN relaxed it to about zero stress. Such a glass can still settle further, and a deposited film can be more porous, less pure or crystalline.", "atoms_in_a_cell": {"Si": 72, "W": 36}, "in_r²SCAN_without_spin": {"density_g_cm3": 9.02, "one_cell's_rough_bulk_modulus_GPa": 180, "states_at_the_Fermi_level_per_eV_and_atom": 0.32, "mean_Bader_charges_e": {"Si": -0.1, "W": 0.2}}}, "over_the_hops": {"on_W_sites": {"substitution_energy_eV": {"count": 4, "mean": {"r²SCAN": -0.85, "PBEsol": -0.72, "RPBE": -0.77}, "r²SCAN's_range": [-1.14, -0.61], "r²SCAN's_standard_error": 0.11, "methods'_agreement_beyond_0.05_eV": {"on_each_member's_sign": {"agree": 4, "disagree": 0}, "on_each_pair's_order": {"agree": 5, "disagree": 0, "too_close_to_tell": 1}}}, "binding_to_the_vacancy_eV": {"count": 3, "mean": {"r²SCAN": 0.2, "PBEsol": 0.18, "RPBE": 0.19}, "r²SCAN's_range": [0.1, 0.25], "r²SCAN's_standard_error": 0.05, "methods'_agreement_beyond_0.05_eV": {"on_each_member's_sign": {"agree": 3, "disagree": 0}, "on_each_pair's_order": {"agree": 2, "disagree": 0, "too_close_to_tell": 1}}}, "barrier_eV": {"count": 4, "mean": {"r²SCAN": 2.2, "PBEsol": 2.12, "RPBE": 2.0}, "r²SCAN's_range": [1.87, 2.68], "r²SCAN's_standard_error": 0.17, "methods'_agreement_beyond_0.05_eV": {"on_each_member's_sign": {"agree": 4, "disagree": 0}, "on_each_pair's_order": {"agree": 6, "disagree": 0}}}, "activation_over_the_host's_own_atom_eV": {"count": 3, "mean": {"r²SCAN": -0.54, "PBEsol": -0.49, "RPBE": -0.55}, "r²SCAN's_range": [-0.76, -0.35], "r²SCAN's_standard_error": 0.12, "methods'_agreement_beyond_0.05_eV": {"on_each_member's_sign": {"agree": 3, "disagree": 0}, "on_each_pair's_order": {"agree": 3, "disagree": 0}}}}}, "hops": [{"hop": 1, "cell": 1, "between_sites_of": "W", "barrier_eV": {"r²SCAN": 2.68, "PBEsol": 2.57, "RPBE": 2.49}, "end_over_start_eV": {"r²SCAN": 1.15, "PBEsol": 1.05, "RPBE": 1.02}, "substitution_energy_eV": {"r²SCAN": -0.75, "PBEsol": -0.61, "RPBE": -0.62}, "binding_to_the_vacancy_eV": {"r²SCAN": 0.1, "PBEsol": 0.09, "RPBE": 0.11}, "activation_over_the_host's_own_atom_eV": {"r²SCAN": -0.52, "PBEsol": -0.39, "RPBE": -0.47}, "barrier_of_the_host's_own_atom_eV": {"r²SCAN": 3.1, "PBEsol": 2.87, "RPBE": 2.85}, "vacancy's_formation_energy_with_no_guest_eV": {"PBEsol": 0.67, "RPBE": 0.39}, "log10_of_the_hop's_rate_per_s": {"100 °C": {"r²SCAN": -23.3, "PBEsol": -21.8, "RPBE": -20.7, "spread": 2.6}, "400 °C": {"r²SCAN": -6.9, "PBEsol": -6.1, "RPBE": -5.5, "spread": 1.4}}, "in_r²SCAN": {"with_no_vacancy": {"distance_from_the_site_Å": 0.2, "neighbours": {"Si": {"count": 8, "shortest_Å": 2.44, "mean_Å": 2.51}, "W": {"count": 2, "shortest_Å": 3.0, "mean_Å": 3.14}}, "charge_e": -0.88, "volume_Å³": 17.2, "moment_μB": 0.0}, "at_the_start": {"neighbours": {"Si": {"count": 8, "shortest_Å": 2.43, "mean_Å": 2.5}, "W": {"count": 1, "shortest_Å": 3.31, "mean_Å": 3.31}}, "charge_e": -0.91, "volume_Å³": 18.1, "moment_μB": 0.0}, "at_the_top": {"neighbours": {"Si": {"count": 8, "shortest_Å": 2.31, "mean_Å": 2.62}, "W": {"count": 1, "shortest_Å": 3.38, "mean_Å": 3.38}}, "charge_e": -0.67, "volume_Å³": 18.1, "moment_μB": 0.0, "atoms_near": "Si -1.74 -1.51 -0.20; Si 1.22 1.58 1.49; Si 1.74 1.30 -1.23; Si -1.29 1.11 -1.97; Si -0.07 -0.29 2.66; Si 0.14 -0.61 -2.62; Si -2.15 0.55 1.62; Si -0.16 2.87 -0.79; Si 1.13 -2.79 0.45; Si 2.44 -1.10 1.67; W -0.06 -2.87 -1.78; Si -1.74 2.79 0.99"}, "moving_most_across_the_top": "the guest", "at_the_end": {"neighbours": {"Si": {"count": 7, "shortest_Å": 2.33, "mean_Å": 2.52}, "W": {"count": 2, "shortest_Å": 3.07, "mean_Å": 3.14}}, "charge_e": -0.9, "volume_Å³": 18.4, "moment_μB": 0.0}, "jump_Å": 2.83, "neighbours_left_behind": 7, "other_atoms_that_moved_over_1_Å": ["Si 1.2", "Si 1.1"], "band": [[0.0, 0.0], [0.0, 0.02], [0.1, 0.18], [0.1, 0.39], [0.1, 0.93], [0.4, 1.72], [1.2, 2.76], [1.9, 2.02], [2.4, 1.71], [2.9, 1.66], [2.8, 1.17]], "moved_with_spin": false, "rise_in_the_cell's_pressure_from_start_to_top_GPa": -0.21, "estimated_change_at_a_relaxed_volume_eV": {"barrier": -0.01}}}, {"hop": 2, "cell": 1, "between_sites_of": "W", "barrier_eV": {"r²SCAN": 2.23, "PBEsol": 2.32, "RPBE": 2.13}, "end_over_start_eV": {"r²SCAN": -0.99, "PBEsol": -0.77, "RPBE": -0.77}, "substitution_energy_eV": {"r²SCAN": -0.91, "PBEsol": -0.83, "RPBE": -0.85}, "binding_to_the_vacancy_eV": {"r²SCAN": 0.25, "PBEsol": 0.2, "RPBE": 0.22}, "activation_over_the_host's_own_atom_eV": {"r²SCAN": -0.35, "PBEsol": -0.31, "RPBE": -0.32}, "barrier_of_the_host's_own_atom_eV": {"r²SCAN": 2.32, "PBEsol": 2.43, "RPBE": 2.23}, "vacancy's_formation_energy_with_no_guest_eV": {"r²SCAN": 2.34, "PBEsol": 2.19, "RPBE": 1.98}, "log10_of_the_hop's_rate_per_s": {"100 °C": {"r²SCAN": -17.2, "PBEsol": -18.5, "RPBE": -15.9, "spread": 2.6}, "400 °C": {"r²SCAN": -3.5, "PBEsol": -4.2, "RPBE": -2.8, "spread": 1.4}}, "in_r²SCAN": {"with_no_vacancy": {"distance_from_the_site_Å": 0.1, "neighbours": {"Si": {"count": 8, "shortest_Å": 2.36, "mean_Å": 2.6}, "W": {"count": 5, "shortest_Å": 2.74, "mean_Å": 2.96}}, "charge_e": -0.87, "volume_Å³": 16.2, "moment_μB": 0.0}, "at_the_start": {"neighbours": {"Si": {"count": 7, "shortest_Å": 2.33, "mean_Å": 2.52}, "W": {"count": 4, "shortest_Å": 2.92, "mean_Å": 2.96}}, "charge_e": -0.9, "volume_Å³": 17.1, "moment_μB": 0.0, "atoms_near": "Si -1.22 -0.74 -1.84; Si 1.52 -1.33 -1.29; Si 0.10 -1.55 1.89; Si -0.47 1.96 -1.40; Si -2.26 -1.09 0.54; Si 1.86 1.09 -1.59; Si -0.73 2.42 1.09; W 1.29 1.18 2.34; W 2.49 -1.17 1.04; W -2.71 1.15 -0.39; W -1.67 0.41 2.48; Si 1.80 2.72 0.22"}, "at_the_top": {"neighbours": {"Si": {"count": 6, "shortest_Å": 2.3, "mean_Å": 2.48}, "W": {"count": 4, "shortest_Å": 3.03, "mean_Å": 3.21}}, "charge_e": -0.93, "volume_Å³": 19.1, "moment_μB": 0.0, "atoms_near": "Si -2.25 0.17 0.45; Si 0.74 -0.14 2.18; Si -0.66 0.86 -2.15; Si 1.87 -0.02 -1.58; Si 0.35 -2.37 0.57; Si -2.21 -1.50 -1.27; W 2.95 -0.04 0.69; W -1.36 1.63 2.25; W -2.10 2.38 -0.69; W 1.59 2.30 2.04"}, "moving_most_across_the_top": "the guest", "at_the_end": {"neighbours": {"Si": {"count": 8, "shortest_Å": 2.4, "mean_Å": 2.5}}, "charge_e": -1.0, "volume_Å³": 17.7, "moment_μB": 0.0}, "jump_Å": 2.94, "neighbours_left_behind": 9, "other_atoms_that_moved_over_1_Å": [], "band": [[0.0, 0.0], [0.1, -0.01], [0.1, 0.7], [0.3, 1.1], [0.4, 1.16], [0.8, 1.57], [1.3, 2.27], [1.9, 1.34], [2.5, -0.42], [2.8, -0.77], [2.9, -0.95]], "moved_with_spin": false, "rise_in_the_cell's_pressure_from_start_to_top_GPa": 0.4, "estimated_change_at_a_relaxed_volume_eV": {"barrier": 0.01}}}, {"hop": 3, "cell": 2, "between_sites_of": "W", "no_binding": "The guest's places with and without the vacancy are 2.7 Å apart, so the difference between two sites would count as binding.", "doubts": ["At the start, the guest lies over 1 Å from its place in the hop of the host's own atom."], "barrier_eV": {"r²SCAN": 1.87, "PBEsol": 1.61, "RPBE": 1.58}, "end_over_start_eV": {"r²SCAN": -0.09, "PBEsol": -0.65, "RPBE": -0.46}, "substitution_energy_eV": {"r²SCAN": -0.61, "PBEsol": -0.49, "RPBE": -0.6}, "barrier_of_the_host's_own_atom_eV": {"r²SCAN": 1.42, "PBEsol": 1.6, "RPBE": 1.46}, "vacancy's_formation_energy_with_no_guest_eV": {"PBEsol": 1.51, "RPBE": 1.26}, "log10_of_the_hop's_rate_per_s": {"100 °C": {"r²SCAN": -12.3, "PBEsol": -8.8, "RPBE": -8.5, "spread": 3.8}, "400 °C": {"r²SCAN": -0.8, "PBEsol": 1.1, "RPBE": 1.3, "spread": 2.1}}, "in_r²SCAN": {"with_no_vacancy": {"distance_from_the_site_Å": 0.4, "neighbours": {"Si": {"count": 7, "shortest_Å": 2.37, "mean_Å": 2.59}, "W": {"count": 5, "shortest_Å": 2.92, "mean_Å": 3.08}}, "charge_e": -0.73, "volume_Å³": 17.0, "moment_μB": 0.0}, "at_the_start": {"neighbours": {"Si": {"count": 8, "shortest_Å": 2.39, "mean_Å": 2.51}, "W": {"count": 2, "shortest_Å": 2.99, "mean_Å": 3.15}}, "charge_e": -0.97, "volume_Å³": 17.7, "moment_μB": 0.0, "atoms_near": "Si 1.26 1.91 0.70; Si -2.33 -0.02 -0.55; Si 0.48 -2.35 -0.13; Si 1.30 -0.79 -1.89; Si -0.64 -1.40 1.98; Si 2.17 -0.38 1.32; Si -0.75 0.90 -2.31; Si -1.94 1.07 1.70; W 0.50 0.70 2.87; W 3.08 0.98 -0.64; Si 1.53 1.81 -2.40"}, "at_the_top": {"neighbours": {"Si": {"count": 8, "shortest_Å": 2.35, "mean_Å": 2.51}, "W": {"count": 1, "shortest_Å": 3.5, "mean_Å": 3.5}}, "charge_e": -1.07, "volume_Å³": 18.4, "moment_μB": 0.0, "atoms_near": "Si 1.44 1.77 0.54; Si -1.97 -0.96 0.93; Si -0.18 1.09 -2.12; Si 1.10 -2.13 0.19; Si 1.98 -0.47 -1.41; Si 0.09 -1.17 2.32; Si -1.20 1.36 1.90; Si -1.46 -2.14 -1.18; Si 2.92 -0.05 1.66; W 1.25 0.93 3.13"}, "moving_most_across_the_top": "the guest", "at_the_end": {"neighbours": {"Si": {"count": 8, "shortest_Å": 2.42, "mean_Å": 2.5}, "W": {"count": 3, "shortest_Å": 3.02, "mean_Å": 3.22}}, "charge_e": -1.05, "volume_Å³": 17.7, "moment_μB": 0.0}, "jump_Å": 2.12, "neighbours_left_behind": 5, "other_atoms_that_moved_over_1_Å": ["Si 1.5", "Si 1.0"], "band": [[0.0, 0.0], [0.0, 0.22], [0.0, 0.28], [0.3, 0.92], [0.8, 1.98], [1.3, 1.68], [1.4, 1.67], [1.8, 1.25], [2.0, 0.54], [2.1, -0.01], [2.1, -0.09]], "other_bands'_tops_eV": ["2.09"], "moved_with_spin": false, "rise_in_the_cell's_pressure_from_start_to_top_GPa": -0.14, "estimated_change_at_a_relaxed_volume_eV": {"barrier": 0.0}}}, {"hop": 4, "cell": 3, "between_sites_of": "W", "barrier_eV": {"r²SCAN": 2.05, "PBEsol": 1.96, "RPBE": 1.78}, "end_over_start_eV": {"r²SCAN": 0.83, "PBEsol": 0.75, "RPBE": 0.72}, "substitution_energy_eV": {"r²SCAN": -1.14, "PBEsol": -0.94, "RPBE": -0.99}, "binding_to_the_vacancy_eV": {"r²SCAN": 0.25, "PBEsol": 0.24, "RPBE": 0.23}, "activation_over_the_host's_own_atom_eV": {"r²SCAN": -0.76, "PBEsol": -0.76, "RPBE": -0.84}, "barrier_of_the_host's_own_atom_eV": {"r²SCAN": 2.56, "PBEsol": 2.48, "RPBE": 2.4}, "vacancy's_formation_energy_with_no_guest_eV": {"r²SCAN": 1.39, "PBEsol": 1.53, "RPBE": 1.28}, "log10_of_the_hop's_rate_per_s": {"100 °C": {"r²SCAN": -14.7, "PBEsol": -13.6, "RPBE": -11.2, "spread": 3.5}, "400 °C": {"r²SCAN": -2.2, "PBEsol": -1.5, "RPBE": -0.2, "spread": 2.0}}, "in_r²SCAN": {"with_no_vacancy": {"distance_from_the_site_Å": 0.2, "neighbours": {"Si": {"count": 8, "shortest_Å": 2.31, "mean_Å": 2.51}, "W": {"count": 3, "shortest_Å": 3.1, "mean_Å": 3.15}}, "charge_e": -1.02, "volume_Å³": 17.1, "moment_μB": 0.0}, "at_the_start": {"neighbours": {"Si": {"count": 8, "shortest_Å": 2.28, "mean_Å": 2.5}, "W": {"count": 2, "shortest_Å": 3.05, "mean_Å": 3.12}}, "charge_e": -1.07, "volume_Å³": 17.5, "moment_μB": 0.0, "atoms_near": "Si 1.90 -0.92 0.87; Si -0.34 -2.28 -0.67; Si 0.57 0.85 2.17; Si 1.00 -0.43 -2.18; Si -2.12 0.80 -0.92; Si 1.05 1.87 -1.26; Si -0.86 -1.97 1.68; Si -2.44 0.27 1.35; W -1.45 -0.98 -2.50; W 2.77 1.45 0.58; Si -1.16 3.00 -0.76"}, "at_the_top": {"neighbours": {"Si": {"count": 6, "shortest_Å": 2.28, "mean_Å": 2.43}, "W": {"count": 2, "shortest_Å": 3.08, "mean_Å": 3.11}}, "charge_e": -1.24, "volume_Å³": 19.2, "moment_μB": 0.0}, "moving_most_across_the_top": "the guest", "at_the_end": {"neighbours": {"Si": {"count": 8, "shortest_Å": 2.36, "mean_Å": 2.54}, "W": {"count": 3, "shortest_Å": 3.24, "mean_Å": 3.33}}, "charge_e": null, "moment_μB": 0.0}, "jump_Å": 3.44, "neighbours_left_behind": 8, "other_atoms_that_moved_over_1_Å": [], "band": [[0.0, 0.0], [0.3, 0.31], [1.5, 1.7], [1.6, 1.69], [1.6, 1.49], [1.6, 1.79], [1.6, 1.79], [2.0, 1.95], [2.5, 1.93], [3.3, 0.88], [3.4, 0.74]], "moved_with_spin": false, "rise_in_the_cell's_pressure_from_start_to_top_GPa": 0.78, "estimated_change_at_a_relaxed_volume_eV": {"barrier": 0.02}}}], "run_times": ["r²SCAN relaxations and elastic bands in our DFT code, for a hop into a vacancy, 8 runs (107 atoms): 30 to 89 s each on one H200.", "searches for lower electronic states, and single points in r²SCAN, PBEsol and RPBE, in our DFT code, 14 runs (107 to 108 atoms): 21 to 91 s each on one H200.", "a search for paths on the learned potential PET-MAD-S 1.6, 4 runs (107 atoms): 540 to 643 s each on 4 vCPUs (Intel Xeon).", "r²SCAN relaxations in our DFT code, of a guest on the host's site, 4 runs (108 atoms): 105 to 168 s each on 8 vCPUs (AMD EPYC).", "r²SCAN relaxation of an element's crystal in our DFT code, 2 runs (1 to 2 atoms): 9 to 12 s each on 8 vCPUs (AMD EPYC).", "PBEsol relaxation of an element's crystal in our DFT code, 2 runs (1 to 2 atoms): 7 to 9 s each on 8 vCPUs (AMD EPYC).", "RPBE relaxation of an element's crystal in our DFT code, 2 runs (1 to 2 atoms): 8 s each on 8 vCPUs (AMD EPYC).", "searches for lower electronic states, and single points in r²SCAN, PBEsol and RPBE, in our DFT code (108 atoms): 27 s on one H100."]}